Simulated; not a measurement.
{"formula": "La16Co5Ir3", "space_group": "Cm", "property": "magnetic ground state among collinear orders", "method": {"name": "r²SCAN", "program": "dft", "known_error": "On metals of V to Ni other than oxides and halides in our tests, it told rightly whether a magnet has a net moment or is an antiferromagnet in 82 of 96, made strong magnets' net moments 14% too large on average, and gave moments to 13 of 22 that have no magnetic order. Its competing phases and elements may have used any of our builds. Put on one zero, their energies agreed within 0.13 meV per atom in nine of ten, but about one magnetic run in fifty ended in another state."}, "notes": ["The moments are spins alone, and a site's is that within a sphere whose radius is about 0.4 of its atom's shortest bond.", "A label such as La5 counts that element's sites, in the structure's order.", "The values with spin–orbit coupling rest on a further run, with no atom moved and the spins started along c. All the others leave it out.", "The polarisation is averaged over about 0.1 eV.", "Moments that are too large can reverse the polarisation's sign, as they do in iron.", "r²SCAN puts the magnetic metals Cr, Fe and Co too low in energy beside many of their compounds, so one that has been made can seem unstable, most of all where that element is among its competing phases.", "This is the lowest state found from 14 collinear starts. The list's distances and energies, per Co, are from rougher runs with fewer k-points, on the structure relaxed from parallel spins.", "In our tests r²SCAN made most magnetic metals' net moments too large, a few by over half. A weak moment can be several times too large, and even a large one may not be real."], "caution": "Some of these results are doubtful; see the notes after them.", "values": {"magnetic_order": "ferrimagnetic", "kind_of_order_is_decided_in_this_method": true, "net_moment_μB_per_formula_unit": 1.89, "magnetisation_T": 0.029, "site_moments_μB": {"La5": 0.05, "Co1": 0.15, "Co2": -0.2, "Co3": -0.21, "Co4": 0.12}, "spin_polarisation_at_fermi_level_percent": 11, "with_spin_orbit": {"sizes_of_spin_moments_μB": {"Co": {"from": 0.02, "to": 0.15}}, "net_spin_moment_μB_per_formula_unit": 0.58}, "without_it_on_the_same_k_points": {"sizes_of_spin_moments_μB": {"Co": 0.16}, "net_spin_moment_μB_per_formula_unit": 2.18}, "list_of_orders": [{"order": "weak moments (0.1 μB on Co)", "energy_meV_per_magnetic_atom": 0}, {"order": "parallel spins (0.1 μB on Co)", "energy_meV_per_magnetic_atom": 2.2}, {"order": "no moments", "energy_meV_per_magnetic_atom": 11.3}]}, "structure": {"cell": {"a": 14.144, "b": 8.255, "c": 13.153, "beta": 90.58}, "sites": [["La", "2a", 0, 0, 0], ["La", "2a", -0.0052, 0, 0.5045], ["La", "2a", 0.1596, 0, 0.774], ["La", "2a", 0.3117, 0, 0.2796], ["La", "2a", 0.4716, 0, 0.5229], ["La", "2a", 0.5068, 0, 0.0244], ["La", "2a", 0.6517, 0, 0.7809], ["La", "2a", 0.8132, 0, 0.2657], ["La", "4b", 0.0702, 0.2443, 0.2756], ["La", "4b", 0.2314, 0.2682, 0.0176], ["La", "4b", 0.2417, 0.2304, 0.5238], ["La", "4b", 0.4127, 0.2485, 0.7745], ["Co", "2a", 0.1535, 0, 0.3977], ["Co", "2a", 0.3216, 0, 0.6623], ["Co", "2a", 0.6573, 0, 0.1605], ["Co", "4b", 0.0755, 0.2504, 0.8947], ["Ir", "2a", 0.8253, 0, 0.8908], ["Ir", "4b", 0.4005, 0.2527, 0.3918]], "relaxed_in": "r²SCAN", "starting_structure": "a calculated one from the Alexandria database"}, "ground_state": {"method": "r²SCAN", "program": "dft", "energy_above_hull_meV_per_atom": 86}, "notes_on_the_results": {"notes": ["By their coarse meshes of k-points, the list's energies can be several meV off.", "Spins are parallel out to 4.13 Å, and opposed in all of the Co1–Co2 pairs at 4.19 Å and in all of the Co3–Co4 pairs at 4.21 Å. DFT often gives a metal weak moments that the real one lacks, so this one's may not be real."]}}